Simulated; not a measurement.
{"formula": "TaWMo6", "space_group": "P4/mmm", "property": "electric field gradients and quadrupole couplings", "method": {"name": "r²SCAN", "program": "dft", "known_error": "In our tests on 74 crystals, 83 quadrupole couplings of various elements lay typically 10% from the measured ones, and within 25% four times in five, though small ones can be far off."}, "notes": ["The gradients are for atoms at rest. Vzz is the tensor's principal value of largest size. A coupling is the size of eQVzz/h, for the isotope's tabulated quadrupole moment Q (Stone, IAEA, INDC(NDS)-0833, 2021). A site's number counts its element's sites in the structure's order.", "Spin–orbit coupling is left out, which can move the gradients at and beside Ta and W. In our tests it moved some heavy elements' by next to nothing, and Bi's in Bi₂Se₃ by over half.", "We haven't compared a gradient at W with measurement, so the known error doesn't cover it."], "caution": "Some of these results are doubtful; see the notes after them.", "values": {"sites": {"Ta": {"Vzz_1e21_V_per_m2": 1.16, "asymmetry": 0.0, "isotope": "181Ta", "quadrupole_coupling_size_MHz": 89.1, "highest_NQR_line_MHz": 19.1}, "W": {"Vzz_1e21_V_per_m2": -1.04, "asymmetry": 0.0}, "Mo1": {"Vzz_1e21_V_per_m2": -1.79, "asymmetry": 0.0, "Vzz_axis": "along c", "isotope": "95Mo", "quadrupole_coupling_size_MHz": 0.954, "highest_NQR_line_MHz": 0.286}, "Mo2": {"Vzz_1e21_V_per_m2": 1.9, "asymmetry": 0.0, "Vzz_axis": "along c", "isotope": "95Mo", "quadrupole_coupling_size_MHz": 1.01, "highest_NQR_line_MHz": 0.303}, "Mo3": {"Vzz_1e21_V_per_m2": -0.97, "asymmetry": 1.0, "isotope": "95Mo", "quadrupole_coupling_size_MHz": 0.517, "highest_NQR_line_MHz": 0.137}}}, "structure": {"cell": {"a": 4.481, "c": 6.342}, "sites": [["Ta", "1a", 0, 0, 0], ["W", "1d", 0.5, 0.5, 0.5], ["Mo", "1b", 0, 0, 0.5], ["Mo", "1c", 0.5, 0.5, 0], ["Mo", "4i", 0, 0.5, 0.2525]], "relaxed_in": "r²SCAN", "starting_structure": "a calculated one from the Open Quantum Materials Database"}, "ground_state": {"method": "r²SCAN", "program": "dft", "energy_above_hull_meV_per_atom": 6, "magnetic_order": "none"}, "notes_on_the_results": {"notes": ["By Löwdin's projections, Mo1's d orbitals hold 5.21 electrons, and dxy + dx²−y² − (dxz + dyz)/2 − dz² is −0.02, with z along the axis of Vzz; Mo2's d orbitals hold 5.21 electrons, and dxy + dx²−y² − (dxz + dyz)/2 − dz² is +0.02, with z along the axis of Vzz; Mo3's d orbitals hold 5.30 electrons, and dxy + dx²−y² − (dxz + dyz)/2 − dz² is +0.04, with z along the axis of Vzz. These counts move charge from anions to cations, so they compare only between sites with like neighbours, and to about 0.03 electron. A positive imbalance makes Vzz more positive, but uneven p orbitals, which aren't counted, often outweigh it.", "At Ta and W, a coarser mesh of k-points may change the gradient by up to a quarter, or by 0.04 × 10²¹ V/m² where it is small.", "Where the asymmetry is near 1, Vzz's sign and axis say little."]}, "run_times": {"this_property": ["r²SCAN single point with electric field gradients (8 atoms, 2,916 k-points): 14 s on 16 vCPUs (AMD EPYC).", "r²SCAN single point with electric field gradients (8 atoms, 1,372 k-points): 25 s on 4 vCPUs (AMD EPYC).", "r²SCAN single point (8 atoms, 720 k-points): 12 s on 4 vCPUs (AMD EPYC).", "Together these used 6.2 vCPU-minutes."]}}